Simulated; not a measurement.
{"material": "amorphous Zr₅₄Ta₂₇Ti₁₉ oxide", "nominal_atomic_percent": {"O": 68.1, "Ta": 8.61, "Ti": 6.06, "Zr": 17.22}, "how_its_cells_were_made": "The learned potential PET-MAD-S 1.6 cooled 6 melts of about 98 atoms (starting temperature 4100 to 4500 K) at 89 to 99 K/ps, with its pressure corrected to DFT's, to 45% of their starting temperature, and then to 300 K in a few ps. VASP, in r²SCAN+rVV10 without spin, then relaxed each glass's atoms and volume at 0 K. Springs kept the hot anions from pairing. So fast a quench leaves more disorder than a real glass has, and the composition may really crystallise or unmix.", "cell": "Number 4 of 6. One cell's values scatter about the glass's.", "atoms_in_the_cell": {"O": 66, "Ta": 8, "Ti": 6, "Zr": 17}, "structure": {"method": "A learned potential's quench, last relaxed in r²SCAN+rVV10 by our DFT code.", "cubic_cell_side_angstrom": 10.76, "positions_angstrom": {"O": [[4.23, 7.32, 6.81], [8.18, 3.03, 8.71], [5.63, 7.19, 1.09], [5.72, 4.61, 4.25], [1.11, 10.73, 7.75], [3.08, 1.67, 9.25], [10.73, 7.52, 9.83], [6.65, 3.92, 6.72], [6.85, 3.83, 0.71], [9.98, 6.17, 1.49], [6.5, 0.33, 2.3], [1.26, 5.06, 0.13], [0.78, 2.17, 10.5], [7.39, 8.37, 3.91], [9.55, 0.93, 8.42], [8.45, 6.03, 6.94], [8.3, 5.85, 10.01], [9.7, 3.89, 0.23], [0.75, 5.61, 6.11], [3.42, 1.7, 3.69], [5.23, 2.35, 2.19], [0.19, 0.26, 5.2], [9.09, 1.92, 5.96], [0.06, 10.21, 10.63], [2.79, 10.71, 5.69], [0.2, 8.83, 2.62], [10.32, 8.84, 7.26], [3.35, 1.18, 0.97], [9.7, 7.56, 4.95], [1.66, 7.54, 7.81], [3.36, 4.63, 4.99], [1.09, 2.64, 7.67], [1.32, 6.45, 3.38], [6.06, 5.35, 8.73], [5.97, 9.37, 6.07], [7.69, 10.0, 9.26], [3.28, 4.98, 7.53], [1.84, 8.28, 5.12], [4.15, 7.7, 3.83], [8.41, 9.97, 6.01], [6.55, 1.54, 5.03], [0.44, 1.07, 2.73], [7.72, 6.08, 2.67], [1.08, 2.61, 4.77], [10.2, 4.8, 8.58], [6.04, 1.28, 10.41], [2.54, 10.05, 3.13], [8.57, 1.19, 0.44], [2.4, 3.67, 2.16], [8.85, 0.32, 3.45], [8.08, 2.68, 2.72], [2.76, 9.34, 9.96], [10.16, 3.98, 3.11], [6.22, 6.64, 5.39], [4.07, 3.95, 10.34], [4.57, 9.86, 1.17], [8.62, 9.01, 1.54], [7.04, 8.0, 7.88], [2.7, 7.75, 1.42], [3.42, 2.47, 6.49], [3.95, 6.68, 9.85], [4.96, 10.26, 3.99], [4.24, 10.65, 7.9], [4.68, 5.19, 2.06], [6.71, 0.94, 7.72], [5.26, 9.12, 9.61]], "Ta": [[7.72, 1.04, 9.45], [9.97, 10.74, 6.76], [0.51, 7.44, 6.1], [10.32, 5.78, 10.23], [1.85, 0.75, 4.12], [2.78, 1.04, 7.45], [4.21, 8.17, 0.34], [7.86, 4.98, 8.35]], "Ti": [[6.23, 9.53, 8.07], [6.9, 1.94, 1.49], [3.23, 6.66, 8.13], [7.26, 2.19, 6.47], [1.9, 8.18, 3.0], [4.52, 0.51, 2.48]], "Zr": [[4.22, 0.2, 10.09], [1.84, 3.88, 6.21], [8.55, 4.44, 1.73], [5.79, 6.52, 3.26], [7.03, 10.42, 4.26], [7.75, 7.78, 6.02], [5.42, 5.19, 0.01], [9.12, 7.68, 2.82], [0.92, 9.2, 9.22], [4.16, 3.69, 3.33], [2.54, 2.87, 0.23], [4.05, 8.99, 5.34], [9.8, 2.07, 3.98], [5.07, 5.16, 6.16], [10.39, 2.78, 9.11], [0.9, 4.99, 2.21], [9.91, 10.51, 1.56]]}}, "density": {"method": "The volume that VASP's r²SCAN+rVV10 gave after the learned potential's quench.", "known_error": "It was 4% from the measured density (root mean square) in 45 oxide glasses and dense films.", "g_per_cm3": 5.79}, "thermal_conductivity": {"method": "Calculated by the harmonic theory of Allen and Feldman, in r²SCAN+rVV10 without spin, by our plane-wave PAW DFT code. That relaxed the cell's atoms again at its volume, to 0.003 eV/Å, and found its force constants by perturbation theory, at 500 eV and Γ. They were interpolated to 4×4×4 wavevectors, with the long-ranged forces of the Born charges. A mode's diffusivity sums its couplings to the others by the heat flux, and we gave that sum's delta function a Gaussian's standard deviation of 1.2 meV, which is four spacings of the lower half of the modes. The modes have Bose–Einstein statistics, and the structure is frozen at every temperature. Anharmonicity, the long free paths of sound waves, any electrons' heat and a film's interfaces are left out.", "known_error": "It usually reads low, and it failed its check on films. For about 55 bulk oxide glasses at room temperature, it gave a median 0.8 of the measured value, and 0.65 to 1.1 for eight in ten. About a quarter of those were measured as diffusivities, which we multiplied by our own heat capacities. For 19 oxide and nitride films the median was 0.8 too, but that range was 0.5 to 1.6, and it predicted the changes between one laboratory's films no better than assuming none. In–Zn and In–Ga–Zn oxides read 0.45 to 0.75, and no oxide of Hf or Zr could be checked. Other temperatures are nearly unchecked, and the cold values can be much lower still, as Si₃N₄'s was at 100 K.", "at_300_k_w_per_m_k": 0.851, "along_x_y_and_z_at_300_k_w_per_m_k": [0.857, 0.88, 0.815], "by_temperature_w_per_m_k": {"100 K": 0.405, "150 K": 0.574, "200 K": 0.697, "250 K": 0.786, "300 K": 0.851, "400 K": 0.933, "500 K": 0.979, "600 K": 1.01}}, "dielectric_response": {"method": "Perturbation theory in r²SCAN+rVV10 by our DFT code, on a shifted 2×2×2 mesh, with the ions' part from the harmonic modes at Γ. One soft mode can dominate that part in a cell.", "known_error": "These weren't themselves checked against measurements. In 356 oxide cells both constants were a median 2% above those of a method in VASP, whose static constant erred by about 25% against measured oxides. That one was 1.6 to 1.8 times too high for five of nine films with much La or Zr, and only 0.4 to 0.6 of the four highest measured constants, those of Nb₂O₅, SrTa₂O₆, LaLuO₃ and a bismuth borate.", "electronic_dielectric_constant": 4.62, "static_dielectric_constant": 21.7, "mean_born_charges_e": {"O": -2.54, "Ta": 6.07, "Ti": 4.88, "Zr": 5.29}}, "run_times": ["r²SCAN+rVV10 relaxation, perturbation theory with a field and Allen–Feldman sums in our DFT code (97 atoms): 470 s on 16 vCPUs (AMD EPYC)."]}